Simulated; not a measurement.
{"material": "amorphous Si₂₆As₂₁Se₅₃", "family": "selector and phase-change alloys", "design": {"base": "Se", "second": "Si", "second_percent": 26, "third": "As", "third_percent": 21, "fourth": null, "fourth_percent": 0}, "nominal_atomic_percent": {"As": 21.0, "Se": 53.0, "Si": 26.0}, "method": "One cell of this glass, which learned potentials quenched from the melt and DFT then relaxed. One cell's values scatter about the glass's. The melts were cooled under a load, which was chosen to bring six trial glasses near their measured densities. So fast a quench leaves more disorder than a real glass has, and the composition may really crystallise or unmix. VASP then calculated the cells in r²SCAN+rVV10 at one k-point, without spin. A cell counts as relaxed if no force is over 0.15 eV/Å. A learned potential proposes how the ions follow a strain or a field, and directions in which it slides are pinned. That can leave one cell's modulus a fifth too high. The moduli are Voigt's averages, an upper bound. Neighbours are counted within 0.4 Å of the sum of their covalent radii but not across four-membered rings, and their means are over the atoms. The mean bond length averages each kind of bond's median. The formation energy is from the elements' crystals and molecules, whose runs had their own cutoff and k-meshes, with no correction. The electrons' responses are plain r²SCAN's. The spectrum is of independent electrons on a finer mesh, with the empty bands raised by HSE06's shift. Tauc's line is fitted where α is 100,000 to 400,000 per cm. The index is at 1550 nm, from that spectrum alone. The index leaves out the defects' absorption, below the Tauc gap or under 0.25 eV in r²SCAN. A nearly gapless cell's index can be a fifth from the others'.", "check_against_measurements": {"summary": "Against measurements on chalcogenide films and glasses, this method's mean error, and its root-mean-square error in a change, were: density 3% low and 4% (32 cases, and 1 with no value); Young's modulus 14% low and 20% (32 cases); index 7% high and 11% (18 cases); dielectric constant κ 4% high and 24% (8 cases, and 2 with no value); Tauc gap 22% low and 29% (27 cases). Over amorphous materials of all sorts, they were 1% high and 2% for 50 bond lengths, and 1% high and 13% for 53 coordination numbers. Between like materials the Tauc gap did no better than predicting no change. There were too few cases to judge dielectric constant κ. No formation energy or thermal conductivity was compared.", "properties": {"density": {"bar": "met", "least_change_taken_as_resolved": "10%"}, "Young's modulus": {"bar": "missed, with an error in a change of 20%, against a bar of 13% and 44% for predicting no change", "least_change_taken_as_resolved": "22%"}, "refractive index": {"bar": "missed, with an error in a change of 11%, against a bar of 3.5% and 22% for predicting no change", "least_change_taken_as_resolved": "13%"}, "mean bond length": {"bar": "missed, with an error in a change of 2.7% among films, against a bar of 2% and 22% for predicting no change", "least_change_taken_as_resolved": "4%"}, "mean coordination number": {"bar": "missed, with an error in a change of 13% (15% among films), against a bar of 10% and 69% for predicting no change", "least_change_taken_as_resolved": "17%"}}, "failed": {"Tauc gap, between like materials": "an error in a change of 29%, against a bar of 9% and 24% for predicting no change"}}, "atoms_in_the_cell": {"As": 22, "Se": 55, "Si": 27}, "density_g_per_cm3": 3.549, "mean_coordination": 2.712, "mean_bond_length_angstrom": 2.342, "formation_energy_ev_per_atom": -0.26, "failures": ["It gave no elastic constants. They came out unstable, which this method's noise can cause."], "structure_from_the_learned_potential": {"cubic_cell_side_angstrom": 14.691, "positions_angstrom": {"As": [[2.177, 10.441, 12.615], [13.663, 12.248, 3.169], [6.352, 3.733, 8.858], [3.806, 9.463, 5.941], [8.535, 4.846, 3.474], [10.12, 5.449, 0.487], [12.381, 7.62, 13.234], [5.56, 2.155, 10.582], [10.822, 10.682, 13.335], [12.476, 4.995, 11.08], [6.449, 4.099, 2.336], [9.143, 6.949, 2.2], [8.004, 4.864, 13.987], [13.078, 9.93, 12.505], [6.523, 2.356, 6.743], [9.857, 3.422, 1.922], [0.955, 12.652, 14.447], [7.791, 2.794, 0.676], [3.506, 1.279, 9.518], [13.562, 13.868, 14.668], [6.288, 5.966, 0.738], [2.031, 2.589, 11.031]], "Se": [[7.773, 9.852, 11.355], [4.88, 8.721, 13.614], [7.733, 9.463, 5.163], [1.066, 0.526, 11.833], [10.649, 4.28, 9.466], [11.233, 9.081, 4.713], [10.397, 0.354, 0.603], [9.499, 6.101, 6.487], [7.859, 12.388, 14.245], [5.041, 13.429, 1.979], [9.963, 0.863, 8.036], [4.263, 4.86, 8.578], [1.991, 12.237, 7.709], [13.038, 7.993, 1.883], [12.2, 3.264, 6.502], [2.459, 10.543, 2.126], [9.621, 1.515, 11.823], [6.694, 7.774, 8.026], [1.303, 12.072, 11.178], [1.113, 3.088, 7.255], [6.337, 0.065, 7.502], [11.257, 11.322, 0.901], [14.04, 4.612, 0.853], [2.712, 7.076, 2.328], [6.153, 6.554, 11.265], [12.407, 13.448, 12.517], [8.664, 12.904, 2.957], [4.31, 2.476, 5.815], [13.319, 11.754, 8.473], [1.564, 1.9, 0.323], [2.353, 6.582, 11.756], [0.762, 8.824, 9.311], [6.964, 11.503, 7.982], [13.38, 1.478, 2.868], [4.429, 4.935, 14.231], [12.688, 2.384, 13.428], [14.612, 11.024, 4.991], [10.214, 8.381, 13.881], [0.122, 10.263, 14.211], [14.035, 14.602, 6.126], [5.905, 13.218, 10.963], [12.745, 6.986, 7.441], [4.23, 9.613, 10.006], [6.134, 10.088, 2.036], [1.756, 3.557, 3.601], [12.109, 5.332, 3.98], [13.297, 1.429, 9.704], [9.627, 12.653, 10.408], [14.358, 5.151, 9.657], [11.853, 7.259, 10.881], [5.414, 6.459, 4.717], [2.001, 14.21, 3.329], [10.137, 9.5, 8.175], [4.461, 11.61, 5.09], [1.69, 6.617, 5.662]], "Si": [[4.43, 6.635, 12.762], [6.733, 0.301, 9.736], [6.936, 12.197, 1.631], [11.617, 2.324, 8.502], [0.333, 2.977, 9.396], [11.247, 0.602, 13.17], [0.687, 11.118, 9.209], [5.762, 8.79, 11.488], [14.582, 1.089, 13.699], [2.327, 8.725, 10.965], [11.263, 7.333, 3.23], [3.327, 2.925, 7.808], [9.061, 0.153, 10.057], [13.836, 5.99, 2.638], [7.989, 9.548, 7.426], [10.835, 7.968, 6.641], [5.915, 8.313, 5.939], [3.412, 7.574, 4.462], [7.491, 11.796, 10.175], [1.275, 5.807, 3.587], [1.135, 12.428, 2.134], [9.634, 12.912, 0.891], [14.635, 12.482, 6.727], [11.372, 5.199, 7.383], [0.323, 2.862, 1.977], [4.444, 11.397, 2.845], [14.481, 14.4, 3.89]]}}, "structure_relaxed_by_dft": {"cubic_cell_side_angstrom": 14.672, "positions_angstrom": {"As": [[1.823, 10.433, 12.73], [13.989, 12.315, 2.974], [6.361, 3.842, 8.765], [3.821, 9.471, 5.946], [8.367, 4.819, 3.578], [10.013, 5.492, 0.614], [11.931, 7.402, 13.202], [5.566, 2.263, 10.485], [10.85, 10.64, 13.332], [11.955, 4.739, 11.172], [6.335, 4.104, 2.313], [8.979, 6.962, 2.364], [8.014, 4.723, 13.969], [12.926, 9.537, 12.381], [6.444, 2.418, 6.617], [9.807, 3.438, 2.055], [1.696, 13.222, 14.479], [7.756, 2.71, 0.776], [3.505, 1.383, 9.409], [14.112, 13.78, 0.005], [6.285, 5.916, 0.627], [2.054, 2.642, 10.985]], "Se": [[7.591, 9.918, 11.484], [4.59, 8.782, 13.612], [7.771, 9.415, 5.228], [1.18, 0.517, 11.681], [10.437, 3.992, 9.311], [11.277, 9.06, 4.844], [10.652, 0.389, 0.6], [9.443, 6.08, 6.463], [8.077, 12.412, 14.302], [5.355, 13.446, 2.149], [10.076, 0.55, 8.028], [4.298, 4.992, 8.519], [1.998, 12.187, 7.874], [12.814, 7.992, 1.843], [12.127, 3.169, 6.428], [2.745, 10.562, 2.105], [9.646, 1.454, 11.842], [6.654, 7.732, 8.066], [0.612, 11.946, 11.325], [1.032, 3.379, 7.32], [6.318, 0.151, 7.44], [11.514, 11.322, 0.834], [13.839, 4.634, 0.818], [2.711, 7.192, 2.271], [6.075, 6.622, 11.375], [12.408, 13.343, 12.329], [8.979, 12.889, 3.016], [4.219, 2.583, 5.76], [13.239, 11.696, 8.192], [1.65, 2.246, 0.08], [2.245, 6.593, 11.672], [0.667, 8.798, 9.303], [6.904, 11.466, 8.012], [13.578, 1.445, 2.748], [4.308, 4.949, 14.233], [12.801, 2.317, 13.261], [0.279, 11.07, 4.834], [9.915, 8.421, 13.969], [14.661, 9.458, 14.008], [14.262, 14.606, 6.03], [5.787, 13.308, 10.89], [12.657, 6.848, 7.596], [4.111, 9.628, 9.976], [6.39, 10.089, 2.074], [1.765, 3.692, 3.472], [12.073, 5.349, 4.018], [13.351, 1.348, 9.623], [9.506, 12.579, 10.543], [14.047, 5.095, 10.047], [11.112, 6.926, 10.958], [5.371, 6.469, 4.696], [2.328, 14.276, 3.36], [10.101, 9.437, 8.293], [4.556, 11.608, 5.147], [1.614, 6.712, 5.572]], "Si": [[4.257, 6.659, 12.772], [6.741, 0.355, 9.688], [7.215, 12.199, 1.728], [11.621, 2.147, 8.414], [0.253, 3.05, 9.458], [11.391, 0.48, 13.085], [0.51, 11.088, 9.227], [5.583, 8.852, 11.526], [0.043, 1.081, 13.59], [2.208, 8.791, 10.995], [11.144, 7.331, 3.321], [3.265, 3.095, 7.766], [9.079, 0.104, 10.089], [13.722, 6.031, 2.585], [7.967, 9.51, 7.499], [10.811, 7.915, 6.739], [5.91, 8.286, 5.959], [3.387, 7.639, 4.415], [7.368, 11.807, 10.214], [1.223, 5.92, 3.476], [1.522, 12.528, 1.993], [9.896, 12.934, 0.92], [0.089, 12.447, 6.623], [11.271, 5.08, 7.355], [0.381, 2.959, 1.814], [4.682, 11.379, 2.898], [0.105, 14.416, 3.796]]}}, "run_times": ["melt and quench on a learned NEP in LAMMPS, and an anneal on PET-MAD-S 1.6, 6 runs (96 to 104 atoms): 1,227 to 1,507 s each on 4 vCPUs (AMD EPYC).", "r²SCAN+rVV10 relaxation in VASP, 6 runs (96 to 104 atoms): 753 to 5,058 s each on 16 vCPUs (AMD EPYC, Intel Xeon).", "r²SCAN response to a field in VASP, 4 runs (96 to 104 atoms): 2,125 to 3,595 s each on 16 vCPUs (AMD EPYC, Intel Xeon).", "r²SCAN+rVV10 force constants in VASP, 4 runs (96 to 104 atoms): 484 to 953 s each on 16 vCPUs (AMD EPYC).", "r²SCAN+rVV10 elastic constants in VASP, 5 runs (96 to 104 atoms): 740 to 1,701 s each on 16 vCPUs (AMD EPYC).", "HSE06 levels in VASP, 4 runs (96 to 104 atoms): 147 to 1,321 s each on 16 vCPUs (AMD EPYC, Intel Xeon).", "r²SCAN optical spectrum in VASP, 4 runs (96 to 104 atoms): 555 to 861 s each on 16 vCPUs (AMD EPYC).", "r²SCAN+rVV10 elastic constants in VASP, with no result: 1,174 s on 16 vCPUs (AMD EPYC)."]}